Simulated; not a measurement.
{"step": "Ta(N(CH3)2)3(NH3)* → Ta(HN(CH3)2)(N(CH3)2)2(NH2)*", "face": "ε-TaN(10-11)", "about": "Part of a network of reactions for the thermal atomic layer deposition of TaN on itself. The slab was cut from the crystal at rev-vdW-DF2's lattice (a = 5.210, c = 2.913 Å), and is 9.2 Å thick, with its lowest 58% of atoms held and N outermost. In rev-vdW-DF2 it had the lowest surface energy of 12 endings with the film's own formula, of 4 low-index faces that aren't polar, each in its smallest cell. In rev-vdW-DF2's tests of this slab with Cl, CO and an adatom, a finer k-mesh than the energies' moved an energy of adsorption by up to 0.02 eV (0.7%), a wider cell (where the site was the same) by 0.006 eV (0.3%), and more held layers by 0.03 eV (1.1%), where the percentages are of those energies' mean size. Vibrations are taken on a rigid slab, so by the reduced mass the stretch of a bond to one of its N, other than H's, can be a quarter or more too low. The film is taken to be this form of the crystal, though it may grow in another, or be amorphous.", "method": "Plane-wave PAW DFT in our DFT code. rev-vdW-DF2 made the structures and vibrations, from starts that learned potentials proposed, and r²SCAN+rVV10, optB88-vdW and RPBE are single points on those structures. optB88-vdW is close kin to rev-vdW-DF2, so their agreement shows little, and RPBE has no dispersion, so it binds large fragments too weakly. A star marks what is adsorbed. Each fragment is alone in its cell on a clean face, where a film that grows is crowded and rough. Energies are electronic, with no zero-point energy unless they say so. The slab is Ta84N84, with its lowest 98 atoms held, in a cell of 1.96 nm² by 30 Å, with a dipole correction. Its k-mesh is 2×2 shifted for structures and 2×2 shifted for energies, which are extrapolated from a Gaussian smearing of 0.2 eV. Each energy had a search for lower electronic states. rev-vdW-DF2's also tested for a magnet, and the other methods have spin only where it found one. Wavenumbers are with the slab held still, so by the reduced mass the stretch of a bond to one of its atoms is too low, by up to about half where that atom is much the lighter. Reactants and products are each at their lowest found, and apart, from runs that aren't among those timed here. Atoms count as bonded within 1.22 times the sum of their covalent radii plus 0.1 Å, and hollows of different stacking aren't told apart.", "search": "The learned potential PET-MAD began 18 scans and 40 guesses with the bonds half made, and refined the lowest, which it also tried at 24 other places. Another learned potential climbed from 32 copies of the lowest tops. DFT tried 3 of the lowest paths, and a lower one may exist. Moves between sites and conformers are taken to be faster than the step. One calculator jumped between all these structures, which is the likely cause of any warning on its trajectory's energy.", "known_errors": ["Against 15 barriers of small molecules on Ru, Rh, Ir and NiAl, derived from measurements (three are those of functionals that match molecular beams, one of them RPBE), the mean absolute error was 0.41 eV (46% of the mean size) in rev-vdW-DF2, 0.50 (55%) in r²SCAN+rVV10, 0.35 (39%) in optB88-vdW and 0.16 (18%) in RPBE. On average rev-vdW-DF2 put the 7 from the gas 0.56 eV (77%) too low, the 5 splittings on the surface 0.29 eV (31%) too low and the 3 recombinations 0.28 eV (22%) too high. In rev-vdW-DF2, 29 differences between them of over 0.2 eV (0.87 on average) were 58% off, and 86% had the right sign. So rev-vdW-DF2 missed our pass mark (0.2 eV and 25%, with differences under 50% off and 85% right in sign). RPBE met it. Trends between faces are barely tested. No measured case had a halogen, a precursor or a large ligand, or was on Mo or a silicide.", "In all 26 whole reactions that were checked against tabulated enthalpies (of metal halides, carbonyls and RuO₄), all four methods put the way from the gaseous precursor to the film too far uphill, by a mean 1.6 to 1.9 eV a molecule (47% to 57% of the mean size). Their spread doesn't show this error, and how it's shared among the steps is unknown.", "A random 162 steps were searched again on PET-MAD alone, about three times as hard and from another seed. In rev-vdW-DF2 its top was over 0.1 eV lower (about 14% of a typical barrier) in 24, and that much higher in 11. Only 10 of the lower ones were converged saddles that lead to the products, and those were at most 0.5 eV lower.", "As a test of the program alone, VASP made r²SCAN+rVV10 single points on the same structures for 1099 steps of smaller fragments without spin. Its barriers differed from our DFT code's by a mean 0.004 eV (0.6% of their mean size), and by at most 0.03."], "outcome": "The top is a saddle that was converged on DFT's forces, with a negative curvature along its mode. DFT relaxations from its two sides gave the structures before and after it. Those could stop at 0.05 eV/Å, so either may be a shelf and no true minimum.", "top_above_the_reactants_eV": {"rev-vdW-DF2": 0.83, "r²SCAN+rVV10": 0.85, "optB88-vdW": 0.85, "RPBE": 0.85, "range": "0.02 eV, 2% of their mean size (0.02 eV without RPBE)"}, "reaction_energy_eV": {"rev-vdW-DF2": -0.28, "r²SCAN+rVV10": -0.31, "optB88-vdW": -0.26, "RPBE": -0.22, "range": "0.09 eV, 34% of their mean size (0.05 eV without RPBE)", "signs": "agree"}, "rates": {"about": "By transition-state theory, at kT/h over the highest in free energy of the top and the two sides, with no tunnelling, diffusion or count of equivalent paths. Where two fragments meet, a constant is per site, and is to be multiplied by both coverages. The adsorbate's atoms vibrate harmonically on a rigid slab, with imaginary modes and those under 50 cm⁻¹ raised to that, which understates the entropy of what is loosely bound.", "°C": [200, 300, 400], "forward": {"rev-vdW-DF2_zero_point_change_to_the_top_eV": -0.19, "rev-vdW-DF2_prefactor_over_the_top_at_300_°C_per_s": "4.7e+12", "log10_rate_constant_per_s": {"rev-vdW-DF2": [5.8, 7.1, 8.0], "r²SCAN+rVV10": [5.5, 6.8, 7.8], "optB88-vdW": [5.6, 6.9, 7.8], "RPBE": [5.5, 6.9, 7.8], "range": [0.3, 0.3, 0.2], "range_without_RPBE": [0.3, 0.3, 0.2]}}, "backward": {"rev-vdW-DF2_zero_point_change_to_the_top_eV": -0.23, "rev-vdW-DF2_prefactor_over_the_top_at_300_°C_per_s": "1.3e+13", "log10_rate_constant_per_s": {"rev-vdW-DF2": [3.7, 5.5, 6.7], "r²SCAN+rVV10": [3.1, 4.9, 6.2], "optB88-vdW": [3.6, 5.4, 6.6], "RPBE": [4.1, 5.8, 6.9], "range": [1.0, 0.9, 0.7], "range_without_RPBE": [0.6, 0.6, 0.5]}}}, "in_rev-vdW-DF2": {"apart": {"Ta(N(CH3)2)3(NH3)*": "Ta to 1 N and 4 Ta; N to 1 Ta (×2)", "Ta(HN(CH3)2)(N(CH3)2)2(NH2)*": "Ta to 1 N and 4 Ta; N to 1 Ta (×3)"}, "along_the_path": {"before": {"eV_against_the_top_on_the_structures_mesh": -0.63, "parting_N29–H32_Å": 1.02, "forming_N24–H32_Å": 2.79, "bonded": "Ta to 1 N and 4 Ta; N to 1 Ta (×2)"}, "top": {"eV_against_the_top_on_the_structures_mesh": 0.0, "parting_N29–H32_Å": 1.31, "forming_N24–H32_Å": 1.32, "bonded": "Ta to 1 N and 4 Ta; N to 1 Ta (×2)"}, "after": {"eV_against_the_top_on_the_structures_mesh": -0.68, "parting_N29–H32_Å": 2.62, "forming_N24–H32_Å": 1.03, "bonded": "Ta to 1 N and 4 Ta; N to 1 Ta (×2)"}}, "at_the_top": {"bonds_to_the_slab_Å": {"Ta1–N(s)": [2.12], "Ta1–Ta(s)": [2.85, 3.03, 3.27, 3.42], "N6–Ta(s)": [2.19], "N15–Ta(s)": [2.22]}, "own_bonds_Å": {"Ta1–N6": 2.39, "C2–N6": 1.49, "N6–C7": 1.48, "Ta1–N15": 2.18, "C11–N15": 1.48, "N15–C16": 1.48, "Ta1–N24": 2.29, "C20–N24": 1.45, "N24–C25": 1.47, "Ta1–N29": 2.22, "N24–H32": 1.32, "N29–H32": 1.31}, "bader_charge_e": 0.0, "bader_charges_e": {"Ta1": 1.68, "C2": 0.3, "N6": -1.17, "C7": 0.28, "C11": 0.28, "N15": -1.19, "C16": 0.29, "C20": 0.36, "N24": -1.1, "C25": 0.3, "N29": -1.19}, "work_function_eV": {"clean": 4.27, "with_it": 3.4}, "d_band_centre_of_the_bonded_atoms_when_clean_eV": 0.9, "largest_move_of_a_slab_atom_Å": 0.24, "wavenumbers_cm-1": "1316i 64 67 88 101 111 141 150 152 156 167 181 188 206 216 239 244 251 260 265 269 283 291 293 303 330 350 390 435 447 460 462 488 516 559 625 679 879 883 916 989 1012 1027 1042 1064 1068 1079 1087 1098 1122 1126 1128 1178 1194 1203 1345 1379 1382 1388 1400 1403 1405 1410 1414 1418 1423 1423 1433 1435 1438 1439 1441 1452 1470 1564 1660 2667 2852 2856 2878 2895 2899 2901 2912 2927 2937 2943 2964 2973 3000 3007 3025 3026 3103 3391 3473", "structure_Å": "Ta1 0.00 0.00 1.41; C2 -2.06 2.38 2.64; H3 -3.07 2.83 2.64; H4 -1.82 2.10 3.68; H5 -1.37 3.16 2.30; N6 -2.04 1.20 1.74; C7 -3.11 0.31 2.25; H8 -3.16 -0.63 1.68; H9 -2.97 0.07 3.32; H10 -4.09 0.81 2.16; C11 1.81 -2.34 2.48; H12 2.05 -3.42 2.45; H13 1.64 -2.07 3.54; H14 2.69 -1.80 2.10; N15 0.62 -2.08 1.65; C16 -0.47 -2.95 2.14; H17 -1.44 -2.67 1.67; H18 -0.58 -2.84 3.23; H19 -0.28 -4.00 1.88; C20 1.28 3.06 2.27; H21 2.14 3.25 1.58; H22 1.52 3.62 3.20; H23 0.39 3.50 1.80; N24 1.14 1.64 2.53; C25 2.45 1.13 2.96; H26 2.82 1.72 3.82; H27 3.19 1.20 2.15; H28 2.38 0.08 3.28; N29 -0.31 -0.04 3.61; H30 -1.23 0.08 4.02; H31 0.19 -0.73 4.18; H32 0.35 1.07 3.41; Ta(s) 0.43 0.78 -1.30; Ta(s) -1.98 -1.64 -0.85; Ta(s) 1.26 -2.01 -0.47; Ta(s) -2.16 1.65 -0.40; N(s) 1.73 -0.06 0.19"}}, "run_times": ["a search for a fragment's poses with the learned potential PET-MAD (200 atoms): 2,760 s on 16 vCPUs (Intel Xeon).", "a search for a step's saddles with the learned potential PET-MAD (200 atoms): 5,837 s on 16 vCPUs (Intel Xeon).", "rev-vdW-DF2 search for a saddle and its ends in our DFT code, with the learned potential PET-MAD choosing the steps, 2 runs (200 atoms): 9,193 to 14,472 s each on 16 vCPUs (Intel Xeon).", "rev-vdW-DF2 relaxation of a slab in our DFT code (168 atoms): 202 s on 16 vCPUs (Intel Xeon).", "a run of our DFT code that needed more memory, 2 runs (168 to 200 atoms): 372 to 393 s each on 16 vCPUs (Intel Xeon).", "rev-vdW-DF2 single point on a slab in our DFT code, with a search for lower electronic states, 2 runs (168 to 200 atoms): 668 to 1,943 s each on 32 vCPUs (Intel Xeon).", "r²SCAN+rVV10 single point on a slab in our DFT code, with a search for lower electronic states, 2 runs (168 to 200 atoms): 926 to 951 s each on 16 vCPUs (Intel Xeon).", "optB88-vdW single point on a slab in our DFT code, with a search for lower electronic states, 2 runs (168 to 200 atoms): 178 to 354 s each on 16 vCPUs (AMD EPYC, Intel Xeon).", "RPBE single point on a slab in our DFT code, with a search for lower electronic states, 2 runs (168 to 200 atoms): 258 to 332 s each on 16 vCPUs (AMD EPYC, Intel Xeon).", "rev-vdW-DF2 single point on a slab in our DFT code, with a search for lower electronic states (168 atoms): 150 s on 16 vCPUs (AMD EPYC).", "searches for saddles and their ends with a learned potential, and not DFT (200 atoms): 27 s on one shared H100.", "rev-vdW-DF2 force constants of an adsorbate by finite differences in our DFT code, 6 runs (200 atoms): 3,729 to 6,030 s each on 16 vCPUs (AMD EPYC, Intel Xeon)."]}